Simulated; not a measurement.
{"material": "HfSe₃ on GaSe", "family": "stacked monolayers of unlike semiconductors", "design": {"first": "GaSe", "second": "HfSe3"}, "what": "The band offsets of one monolayer on another. The barrier for an electron is the second sheet's conduction edge less the first's, and for a hole the first's valence edge less the second's. Where a sheet's two faces are of different elements, the one named last faces the other sheet. A polar sheet's free structure may be given either way up. No sheet's stability was tested. Structures are Cartesian, in Å.", "method": "Each free sheet is relaxed in r²SCAN+rVV10 within its structure type, after a rough relaxation in PBEsol. Its band edges against the vacuum are HSE06's, with r²SCAN's shift by spin–orbit coupling. A slightly strained common cell, relaxed in r²SCAN+rVV10, adds the dipole that joining makes. It stands for a twisted or incommensurate stack, on which the spacing and binding depend. The sheets' mixing of states and screening of each other are left out, as are excitons, and an alloy is one ordered cell. All is in VASP, without spin polarisation.", "check_against_measurements": {"summary": "No barrier for electrons was scored against a measurement in this family. Five between dichalcogenides of Mo, W or Pt were missed by 0.07 eV on average (Baranowski 2017, Li 2021, Catanzaro 2023, Zhao 2024, Zhang 2025). The one that was found for another sheet, from MoS₂ into BN, is converted from two measurements for holes that disagree (Xing 2020, Huberich 2026), and the calculation is 1.3 eV under their mean. The barrier for holes failed its check, mostly through doubtful measurements that it missed by up to 2.8 eV, as from WSe₂ into SnS₂ (Zribi 2019). It was 0.4 to 0.5 eV too small into BN from three dichalcogenides (Ulstrup 2019, Sushko 2020, Magorrian 2022), and 0.4 too large from MoSe₂ into PbI₂ (Xiao 2020). From WS₂ into GaS it is 0.97 eV, against 0.58 for stoichiometric GaS and 0.92 for a sulphur-poor film (Lu 2021). The least change below is a guess from those misses. No binding energy was checked.", "properties": {"barrier for electrons": {"bar": "unchecked", "least_change_taken_as_resolved": "0.6 eV"}}, "failed": {"barrier for holes": "an error in a change of 1.12 eV, against a bar of 0.35 and 1.07 for predicting no change, mostly through three doubtful measurements among nine"}}, "first": {"name": "GaSe", "formula": "GaSe", "structure_type": "like GaSe, with pairs of bonded cations", "edges_against_the_facing_vacuum_eV": {"r2SCAN": {"valence": -6.069, "conduction": -3.491}, "HSE06": {"valence": -6.356, "conduction": -3.353}, "HSE06_with_spin_orbit_shift": {"valence": -6.333, "conduction": -3.35}}, "edges_in_this_cell's_zone": ["0.28 Å⁻¹ from Γ", "Γ"], "gap_eV": 2.983, "least_direct_gap_eV": 3.05, "vacuum_rise_from_far_to_facing_side_eV": 0.0, "before_relaxing": {"symbols": ["Se", "Ga", "Ga", "Se"], "cell": [[3.7268, 0.0, 0.0], [-1.8634, 3.227503, 0.0], [0.0, 0.0, 18.655148]], "positions": [[0.0, 2.151669, 7.0], [0.0, 0.0, 8.107574], [0.0, 0.0, 10.547574], [0.0, 2.151669, 11.655148]]}, "relaxed": {"symbols": ["Se", "Ga", "Ga", "Se"], "cell": [[3.751026, 0.0, 0.0], [-1.875513, 3.248484, 0.0], [0.0, 0.0, 18.760122]], "positions": [[-0.0, 2.165656, 7.0], [-0.0, 0.0, 8.164081], [-0.0, 0.0, 10.596041], [-0.0, 2.165656, 11.760122]]}}, "second": {"name": "HfSe3", "formula": "HfSe3", "structure_type": "chains of trigonal prisms, like ZrSe₃", "edges_against_the_facing_vacuum_eV": {"r2SCAN": {"valence": -5.581, "conduction": -4.835}, "HSE06": {"valence": -5.812, "conduction": -4.623}, "HSE06_with_spin_orbit_shift": {"valence": -5.667, "conduction": -4.614}}, "edges_in_this_cell's_zone": ["Γ", "0.60 Å⁻¹ from Γ"], "gap_eV": 1.053, "least_direct_gap_eV": 1.245, "vacuum_rise_from_far_to_facing_side_eV": 0.0, "before_relaxing": {"symbols": ["Se", "Hf", "Se", "Se", "Hf", "Se", "Se", "Se"], "cell": [[3.7495, 0.0, 0.0], [0.0, 5.448172, 0.0], [0.0, 0.0, 20.192354]], "positions": [[2.812125, 4.730988, 7.0], [0.937375, 3.537263, 8.615598], [2.812125, 2.343537, 7.0], [2.812125, 3.537263, 10.597301], [2.812125, 0.813177, 11.576756], [0.937375, 0.813177, 9.595053], [0.937375, 5.067623, 13.192354], [0.937375, 2.006902, 13.192354]]}, "relaxed": {"symbols": ["Se", "Hf", "Se", "Se", "Hf", "Se", "Se", "Se"], "cell": [[3.722391, 0.0, 0.0], [0.0, 5.417273, 0.0], [0.0, 0.0, 20.156427]], "positions": [[2.791793, 4.696473, 7.0], [0.930598, 3.517202, 8.612925], [2.791793, 2.337931, 7.0], [2.791793, 3.517202, 10.576239], [2.791793, 0.808565, 11.543501], [0.930598, 0.808565, 9.580187], [0.930598, 5.046568, 13.156427], [0.930598, 1.987836, 13.156427]]}}, "alignment": "type I, with both carriers lowest in HfSe₃", "barriers_from_first_into_second_eV": {"electron": -1.294, "hole": -0.636}, "stack": {"principal_strains": [[0.0084, -0.0116], [0.0121, -0.0082]], "spacing_A": 3.556, "rigid_binding_meV_per_A2": 14.34, "rise_of_second_sheet_by_the_dipole_eV": -0.029, "before_relaxing": {"symbols": ["Se", "Ga", "Ga", "Se", "Se", "Ga", "Ga", "Se", "Se", "Ga", "Ga", "Se", "Se", "Ga", "Ga", "Se", "Se", "Ga", "Ga", "Se", "Se", "Ga", "Ga", "Se", "Se", "Ga", "Ga", "Se", "Se", "Ga", "Ga", "Se", "Se", "Ga", "Ga", "Se", "Se", "Ga", "Ga", "Se", "Se", "Hf", "Se", "Se", "Hf", "Se", "Se", "Se", "Se", "Hf", "Se", "Se", "Hf", "Se", "Se", "Se", "Se", "Hf", "Se", "Se", "Hf", "Se", "Se", "Se", "Se", "Hf", "Se", "Se", "Hf", "Se", "Se", "Se", "Se", "Hf", "Se", "Se", "Hf", "Se", "Se", "Se", "Se", "Hf", "Se", "Se", "Hf", "Se", "Se", "Se"], "cell": [[6.535045, 0.0, 0.0], [-0.250107, 18.583815, 0.0], [0.0, 0.0, 28.192549]], "positions": [[4.156611, 14.867052, 7.0], [3.042426, 16.725433, 8.164081], [3.042426, 16.725433, 10.596041], [4.156611, 14.867052, 11.760122], [0.914099, 13.00867, 7.0], [-0.200086, 14.867052, 8.164081], [-0.200086, 14.867052, 10.596041], [0.914099, 13.00867, 11.760122], [4.206633, 11.150289, 7.0], [3.092448, 13.00867, 8.164081], [3.092448, 13.00867, 10.596041], [4.206633, 11.150289, 11.760122], [0.964121, 9.291907, 7.0], [-0.150064, 11.150289, 8.164081], [-0.150064, 11.150289, 10.596041], [0.964121, 9.291907, 11.760122], [4.256654, 7.433526, 7.0], [3.142469, 9.291907, 8.164081], [3.142469, 9.291907, 10.596041], [4.256654, 7.433526, 11.760122], [1.014142, 5.575144, 7.0], [-0.100043, 7.433526, 8.164081], [-0.100043, 7.433526, 10.596041], [1.014142, 5.575144, 11.760122], [4.306675, 3.716763, 7.0], [3.19249, 5.575144, 8.164081], [3.19249, 5.575144, 10.596041], [4.306675, 3.716763, 11.760122], [1.064163, 1.858381, 7.0], [-0.050021, 3.716763, 8.164081], [-0.050021, 3.716763, 10.596041], [1.064163, 1.858381, 11.760122], [4.356697, -0.0, 7.0], [3.242512, 1.858381, 8.164081], [3.242512, 1.858381, 10.596041], [4.356697, -0.0, 11.760122], [0.864078, 16.725433, 7.0], [0.0, 0.0, 8.164081], [0.0, 0.0, 10.596041], [0.864078, 16.725433, 11.760122], [6.668927, 10.648347, 21.192549], [0.244743, 12.871241, 19.579624], [4.753985, 11.996834, 21.192549], [5.711456, 11.32259, 17.61631], [3.512265, 12.871242, 16.649048], [4.580597, 14.419893, 18.612362], [1.486462, 11.996833, 15.036122], [5.538068, 13.74565, 15.036122], [4.532263, 7.551045, 21.192549], [4.643124, 9.773939, 19.579624], [2.617321, 8.899531, 21.192549], [3.574792, 8.225288, 17.61631], [1.375601, 9.77394, 16.649048], [2.443933, 11.32259, 18.612362], [5.884844, 8.89953, 15.036122], [3.401404, 10.648347, 15.036122], [2.3956, 4.453743, 21.192549], [2.50646, 6.676636, 19.579624], [0.480657, 5.802229, 21.192549], [1.438128, 5.127986, 17.61631], [5.773982, 6.676637, 16.649048], [0.307269, 8.225288, 18.612362], [3.74818, 5.802228, 15.036122], [1.26474, 7.551045, 15.036122], [6.793981, 1.35644, 21.192549], [0.369796, 3.579334, 19.579624], [4.879038, 2.704926, 21.192549], [5.83651, 2.030683, 17.61631], [3.637318, 3.579335, 16.649048], [4.70565, 5.127986, 18.612362], [1.611516, 2.704926, 15.036122], [5.663121, 4.453742, 15.036122], [4.40721, 16.842952, 21.192549], [4.768177, 0.482032, 19.579624], [2.492267, 18.191438, 21.192549], [3.449739, 17.517195, 17.61631], [1.500655, 0.482032, 16.649048], [2.568986, 2.030683, 18.612362], [5.75979, 18.191438, 15.036122], [3.526458, 1.35644, 15.036122], [2.270546, 13.74565, 21.192549], [2.381406, 15.968544, 19.579624], [0.355603, 15.094136, 21.192549], [1.313075, 14.419893, 17.61631], [5.648929, 15.968544, 16.649048], [0.182215, 17.517195, 18.612362], [3.623126, 15.094135, 15.036122], [1.139687, 16.842952, 15.036122]]}, "relaxed": {"symbols": ["Se", "Ga", "Ga", "Se", "Se", "Ga", "Ga", "Se", "Se", "Ga", "Ga", "Se", "Se", "Ga", "Ga", "Se", "Se", "Ga", "Ga", "Se", "Se", "Ga", "Ga", "Se", "Se", "Ga", "Ga", "Se", "Se", "Ga", "Ga", "Se", "Se", "Ga", "Ga", "Se", "Se", "Ga", "Ga", "Se", "Se", "Hf", "Se", "Se", "Hf", "Se", "Se", "Se", "Se", "Hf", "Se", "Se", "Hf", "Se", "Se", "Se", "Se", "Hf", "Se", "Se", "Hf", "Se", "Se", "Se", "Se", "Hf", "Se", "Se", "Hf", "Se", "Se", "Se", "Se", "Hf", "Se", "Se", "Hf", "Se", "Se", "Se", "Se", "Hf", "Se", "Se", "Hf", "Se", "Se", "Se"], "cell": [[6.535045, 0.0, 0.0], [-0.250107, 18.583815, 0.0], [0.0, 0.0, 28.468506]], "positions": [[4.160219, 14.871138, 7.000976], [3.035657, 16.718103, 8.164801], [3.03836, 16.722239, 10.59278], [4.164304, 14.872752, 11.752369], [0.918439, 13.011912, 7.0], [6.327964, 14.860456, 8.163779], [6.329212, 14.858643, 10.589391], [0.919337, 13.018035, 11.76339], [4.211226, 11.155337, 7.00233], [3.084859, 13.005683, 8.165675], [3.085533, 13.004202, 10.595308], [4.216851, 11.161053, 11.763714], [0.968225, 9.295543, 7.005547], [-0.155502, 11.14796, 8.166796], [-0.153706, 11.147118, 10.59784], [0.972799, 9.302815, 11.773078], [4.260672, 7.437071, 7.005719], [3.137831, 9.290135, 8.169427], [3.13797, 9.289487, 10.602543], [4.262003, 7.440593, 11.776929], [1.018676, 5.57963, 7.004918], [6.429125, 7.426691, 8.16992], [6.43113, 7.429262, 10.606312], [1.018501, 5.578307, 11.78131], [4.31085, 3.720955, 7.003867], [3.186012, 5.568423, 8.170955], [3.186433, 5.569454, 10.608195], [4.305859, 3.715079, 11.775431], [1.067963, 1.864689, 7.00278], [-0.057174, 3.713213, 8.16993], [-0.056985, 3.713873, 10.606719], [1.06391, 1.855668, 11.765664], [4.359674, 0.0051, 7.003181], [3.236197, 1.854377, 8.167766], [3.235116, 1.851278, 10.599896], [4.358391, 0.000175, 11.76597], [0.867329, 16.729854, 7.001809], [-0.005853, -0.00317, 8.166392], [-0.009717, -0.003714, 10.594685], [0.865358, 16.72779, 11.74843], [0.142209, 10.646057, 21.46765], [0.244934, 12.871014, 19.865391], [4.746764, 11.998832, 21.468506], [5.712088, 11.322635, 17.907759], [3.514202, 12.868057, 16.925448], [4.583259, 14.41899, 18.882103], [1.478981, 11.993032, 15.325753], [5.542835, 13.74652, 15.303065], [4.540659, 7.549165, 21.467856], [4.643319, 9.773808, 19.864378], [2.610157, 8.901827, 21.468279], [3.5757, 8.224302, 17.907786], [1.374038, 9.771672, 16.925952], [2.444679, 11.323328, 18.882295], [5.876016, 8.900856, 15.314599], [3.406453, 10.635197, 15.334312], [2.403962, 4.451641, 21.467583], [2.506846, 6.676701, 19.864569], [0.473424, 5.80434, 21.468419], [1.438987, 5.128739, 17.90795], [5.774516, 6.676422, 16.91963], [0.307809, 8.224198, 18.880326], [3.737393, 5.79709, 15.316476], [1.274678, 7.552401, 15.312214], [0.26741, 1.354776, 21.467895], [0.370382, 3.579551, 19.864142], [4.872014, 2.707514, 21.468336], [5.837396, 2.030521, 17.907422], [3.641466, 3.579782, 16.924329], [4.707166, 5.129616, 18.879945], [1.606593, 2.718131, 15.33561], [5.675609, 4.455081, 15.314569], [4.41546, 16.840681, 21.467677], [4.769028, 0.48238, 19.865455], [2.484933, 18.19345, 21.468039], [3.451629, 17.518461, 17.908562], [1.501626, 0.485375, 16.925827], [2.571728, 2.030757, 18.881925], [5.758441, 18.191088, 15.307994], [3.532641, 1.35903, 15.309804], [2.279049, 13.743844, 21.467583], [2.381912, 15.968636, 19.86458], [0.348567, 15.09659, 21.468324], [1.313266, 14.418835, 17.908604], [5.649782, 15.968789, 16.926683], [0.1821, 17.519183, 18.882352], [3.609529, 15.096246, 15.342967], [1.157013, 16.841579, 15.351383]]}}, "run_times": ["r²SCAN+rVV10 relaxation of a free sheet in VASP, on 9×9 k-points (4 atoms): 320 s on 16 vCPUs (AMD EPYC).", "r²SCAN and HSE06 bands of a free sheet in VASP, on 12×12 k-points (4 atoms): 232 s on 16 vCPUs (AMD EPYC).", "r²SCAN bands of a free sheet with spin–orbit coupling in VASP, on 24×24 k-points (4 atoms): 278 s on 16 vCPUs (AMD EPYC).", "r²SCAN+rVV10 relaxation of a free sheet in VASP, on 9×6 k-points (8 atoms): 1,278 s on 16 vCPUs (Intel Xeon).", "r²SCAN and HSE06 bands of a free sheet in VASP, on 12×10 k-points (8 atoms): 581 s on 60 vCPUs (AMD EPYC).", "r²SCAN bands of a free sheet with spin–orbit coupling in VASP, on 12×10 k-points (8 atoms): 486 s on 60 vCPUs (Intel Xeon).", "r²SCAN+rVV10 search for the stack's spacing in VASP, on 4×2 k-points (88 atoms): 2,571 s on 60 vCPUs (AMD EPYC).", "r²SCAN+rVV10 relaxation of the stack in VASP, on 4×2 k-points (88 atoms): 3,014 s on 60 vCPUs (AMD EPYC).", "r²SCAN+rVV10 energy and dipole of the stack in VASP, on 4×2 k-points (88 atoms): 1,246 s on 60 vCPUs (AMD EPYC).", "r²SCAN+rVV10 energy and dipole of the stack's lower sheet in VASP, on 4×2 k-points (40 atoms): 388 s on 60 vCPUs (AMD EPYC).", "r²SCAN+rVV10 energy and dipole of the stack's upper sheet in VASP, on 4×2 k-points (48 atoms): 7,249 s on 60 vCPUs (Intel Xeon)."]}